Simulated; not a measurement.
{"formula": "La4CuAu2Sb8", "space_group": "I-42m", "property": "Mössbauer parameters", "of": {"nucleus": "197Au"}, "method": {"name": "r²SCAN+rVV10", "program": "dft", "known_error": "Those of linear gold(I) were 11 to 38% too small, and those of square-planar gold(III) up to 1.9 mm/s off, most of all where the measured one is near zero."}, "notes": ["Spin–orbit coupling is left out, which can move the gradients at and beside Au and Sb. In our tests it moved some heavy elements' by next to nothing, and Bi's in Bi₂Se₃ by over half."], "structure": {"cell": {"a": 6.318, "c": 20.369}, "sites": [["La", "8i", 0.2506, 0.2506, 0.1232], ["Cu", "2a", 0, 0, 0], ["Au", "4c", 0, 0.5, 0], ["Sb", "4d", 0, 0.5, 0.25], ["Sb", "4e", 0, 0, 0.2498], ["Sb", "8i", 0.2483, 0.2483, 0.923]], "relaxed_in": "r²SCAN+rVV10", "starting_structure": "a calculated one, made by putting other elements into a structure from the Materials Project or the Crystallography Open Database and relaxing it with the learned potential PET-OMat"}, "values": {"sites": {"Au": {"isomer_shift_mm_per_s": null, "quadrupole_splitting_mm_per_s": -0.32, "Vzz_1e21_V_per_m2": -2.93, "asymmetry": 0.35, "Vzz_axis": "at right angles to c"}}}, "ground_state": {"method": "r²SCAN+rVV10", "program": "dft", "energy_above_hull_meV_per_atom": 21, "magnetic_order": "none"}, "notes_on_the_results": {"notes": ["The parameters are for atoms at rest. Velocities are for the γ ray of 77.3 keV. The splitting has the sign of eQVzz, for the ground level's tabulated quadrupole moment Q of +547 mb (Stone, IAEA, INDC(NDS)-0833, 2021).", "At Au the isomer shift comes out as +2.15 mm/s.", "By Löwdin's projections in the DFT code, Au's d orbitals hold 9.63 electrons, and dxy + dx²−y² − (dxz + dyz)/2 − dz² is −0.01, with z along the axis of Vzz. These counts move charge from anions to cations, so they compare only between sites with like neighbours, and to about 0.03 electron. A positive imbalance makes Vzz more positive, but uneven p orbitals, which aren't counted, often outweigh it.", "The isomer shift is against a source in Pt, from the density at the nucleus by a straight line that is fitted to the measured shifts of 12 sites. It misses those by nearly a fifth of their range, so the shift isn't given as a value."]}, "run_times": {"this_property": ["r²SCAN+rVV10 single point with electric field gradients (15 atoms, 512 k-points): 6.1 min on 4 vCPUs (Intel Xeon).", "r²SCAN+rVV10 single point with electric field gradients on a coarser k-mesh as a check (15 atoms, 243 k-points): 73 s on 4 vCPUs (Intel Xeon).", "r²SCAN+rVV10 single point (15 atoms, 243 k-points): 39 s on 16 vCPUs (AMD EPYC).", "Together these used 40 vCPU-minutes."]}}